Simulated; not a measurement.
{"series": "Responses to fields and strains: Hf0.5Zr0.5O2 with 2n Gd on cation sites and n anion vacancies, in a cell of 32 formula units, as a (111) film at 0% strain", "what_changes": "the number n", "about": "These values are gathered from the members' own records, and the series may have further members that aren't given here. A pair of members is compared in the methods that have both. The methods disagree on it if two put it in opposite orders, each by more than any stated margin, and it's otherwise too close to tell if one is within that margin. Signs are counted likewise. A percentage is null where the mean size is within the margin. Agreement between methods doesn't show that they're right.", "quantities": [{"quantity": "the polar phase's static permittivity normal to the film", "methods_and_checks": ["DFT, for one domain at 0 K, from structures that the learned potential PET-MAD proposed. Each functional has its own relaxations. Against measurements, the static permittivity of stress-free cells in r²SCAN+rVV10 had errors of −31 to +145% (8 values) in HfO2 and its alloys and −11 to +27% (6 values) in ZrO2 and its alloys."], "members": [{"member": "n = 0 (Hf16Zr16O64)", "r²SCAN+rVV10": 23.0, "r²SCAN": 23.7, "PBEsol": 24.3, "LDA": 22.8}, {"member": "n = 1 (Hf15Zr15Gd2O63)", "r²SCAN+rVV10": 22.9, "r²SCAN": 23.6, "PBEsol": 24.2, "LDA": 22.9}, {"member": "n = 2 (Hf14Zr14Gd4O62)", "r²SCAN+rVV10": 23.9, "r²SCAN": 24.4, "PBEsol": 25.4, "LDA": 25.2}], "agreement": {"margin": 0.2, "all methods": {"on_each_member's_sign": {"agree": 3, "disagree": 0}, "on_each_pair's_order": {"agree": 2, "disagree": 0, "too_close_to_tell": 1}}, "r²SCAN against r²SCAN+rVV10": {"on_each_member's_sign": {"agree": 3, "disagree": 0}, "on_each_pair's_order": {"agree": 2, "disagree": 0, "too_close_to_tell": 1}, "mean_difference": 0.633, "mean_absolute_difference_as_percent_of_the_mean_size": 2.7, "mean_absolute_difference_in_changes_between_members_as_percent_of_their_mean_size": 20.0}, "PBEsol against r²SCAN+rVV10": {"on_each_member's_sign": {"agree": 3, "disagree": 0}, "on_each_pair's_order": {"agree": 2, "disagree": 0, "too_close_to_tell": 1}, "mean_difference": 1.37, "mean_absolute_difference_as_percent_of_the_mean_size": 5.9, "mean_absolute_difference_in_changes_between_members_as_percent_of_their_mean_size": 20.0}, "LDA against r²SCAN+rVV10": {"on_each_member's_sign": {"agree": 3, "disagree": 0}, "on_each_pair's_order": {"agree": 2, "disagree": 0, "too_close_to_tell": 1}, "mean_difference": 0.367, "mean_absolute_difference_as_percent_of_the_mean_size": 2.1, "mean_absolute_difference_in_changes_between_members_as_percent_of_their_mean_size": 150.0}}}, {"quantity": "the polar phase's e33, in C/m²", "methods_and_checks": ["DFT, for one domain at 0 K, from structures that the learned potential PET-MAD proposed. Each functional has its own relaxations. Signs are for an axis along the polarisation, as counted from the fluorite structure. This quantity wasn't checked against measurements in HfO2 or ZrO2."], "members": [{"member": "n = 0 (Hf16Zr16O64)", "r²SCAN+rVV10": -1.51, "r²SCAN": -1.37, "PBEsol": -1.44, "LDA": -1.61}, {"member": "n = 1 (Hf15Zr15Gd2O63)", "r²SCAN+rVV10": -1.45, "r²SCAN": -1.27, "PBEsol": -1.33, "LDA": -1.53}, {"member": "n = 2 (Hf14Zr14Gd4O62)", "r²SCAN": -0.58, "PBEsol": -0.63, "LDA": -0.83}]}, {"quantity": "the polar phase's d33 with its plane clamped, in pm/V", "methods_and_checks": ["DFT, for one domain at 0 K, from structures that the learned potential PET-MAD proposed. Each functional has its own relaxations. Signs are for an axis along the polarisation, as counted from the fluorite structure. This quantity wasn't checked against measurements in HfO2 or ZrO2."], "members": [{"member": "n = 0 (Hf16Zr16O64)", "r²SCAN+rVV10": -2.18, "r²SCAN": -2.38, "PBEsol": -2.06, "LDA": -1.77}, {"member": "n = 1 (Hf15Zr15Gd2O63)", "r²SCAN+rVV10": -2.37, "r²SCAN": -2.45, "PBEsol": -2.1, "LDA": -1.8}, {"member": "n = 2 (Hf14Zr14Gd4O62)", "r²SCAN": -0.7, "PBEsol": -0.07, "LDA": 1.48}]}, {"quantity": "the tetragonal phase's static permittivity normal to the film, with its fourfold axis at about 55° to the film's normal", "methods_and_checks": ["DFT, for one domain at 0 K, from structures that the learned potential PET-MAD proposed. Each functional has its own relaxations. Against measurements, the static permittivity of stress-free cells in r²SCAN+rVV10 had errors of −31 to +145% (8 values) in HfO2 and its alloys and −11 to +27% (6 values) in ZrO2 and its alloys."], "members": [{"member": "n = 0 (Hf16Zr16O64)", "r²SCAN+rVV10": 66.4, "r²SCAN": 85.7, "PBEsol": 68.5, "LDA": 48.3}, {"member": "n = 1 (Hf15Zr15Gd2O63)", "note": "In every method the tetragonal cell has distorted with the cell's own period, and only 46 to 57% of the Hf and Zr that could have eight bonds keep them. That can halve its permittivity.", "r²SCAN+rVV10": 37.3, "r²SCAN": 40.6, "PBEsol": 39.3, "LDA": 34.5}, {"member": "n = 2 (Hf14Zr14Gd4O62)", "note": "In r²SCAN+rVV10 it's nearer to the cubic phase than to the tetragonal one. In every method the tetragonal cell has distorted with the cell's own period, and only 48 to 62% of the Hf and Zr that could have eight bonds keep them. That can halve its permittivity.", "r²SCAN+rVV10": 27.0, "r²SCAN": 27.9, "PBEsol": 28.6, "LDA": 26.5}], "agreement": {"margin": 0.5, "all methods": {"on_each_member's_sign": {"agree": 3, "disagree": 0}, "on_each_pair's_order": {"agree": 3, "disagree": 0}}, "r²SCAN against r²SCAN+rVV10": {"on_each_member's_sign": {"agree": 3, "disagree": 0}, "on_each_pair's_order": {"agree": 3, "disagree": 0}, "mean_difference": 7.83, "mean_absolute_difference_as_percent_of_the_mean_size": 18.0, "mean_absolute_difference_in_changes_between_members_as_percent_of_their_mean_size": 46.7}, "PBEsol against r²SCAN+rVV10": {"on_each_member's_sign": {"agree": 3, "disagree": 0}, "on_each_pair's_order": {"agree": 3, "disagree": 0}, "mean_difference": 1.9, "mean_absolute_difference_as_percent_of_the_mean_size": 4.4, "mean_absolute_difference_in_changes_between_members_as_percent_of_their_mean_size": 1.3}, "LDA against r²SCAN+rVV10": {"on_each_member's_sign": {"agree": 3, "disagree": 0}, "on_each_pair's_order": {"agree": 3, "disagree": 0}, "mean_difference": -7.13, "mean_absolute_difference_as_percent_of_the_mean_size": 16.4, "mean_absolute_difference_in_changes_between_members_as_percent_of_their_mean_size": 44.7}}}]}